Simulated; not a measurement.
{"formula": "CaZn3O4", "space_group": "Cm", "property": "doping limits", "method": {"name": "r²SCAN supercells of the charged native defects, at one k-point, corrected for their size, and set against HSE06's band edges", "program": "VASP 6.6.1, with our DFT code for the band edges and the permittivity, and pydefect 0.10.1 for the correction", "known_error": "Where two crystals' limits differed by 0.75 eV or more, the one with the lower value had reached the higher measured carrier density in 26 of 26 p-type pairs, mostly against three oxides, and 36 of 47 n-type ones, and in wide gaps the limits can be too hopeful by 0.7 eV or more."}, "notes": ["The limits are from vacancies of Ca, Zn and O; interstitial Ca, Zn and O; the antisites O on Ca, O on Zn, Ca on O and Zn on O. Of the sites of O, only three were calculated. Net charges are in brackets, with any spin. With its electrons paired, each is taken at its usual charges, or, if it has none, at growing charges of both signs, up to one that is too great for it, and beyond 4 only as far as its ions' full charges lead. Unpaired electrons are tried where one of those states has a level for them. A listed state needn't be the defect's stable one anywhere in the gap, and at a high charge may include carriers that the host traps beside it. The supercell has 72 atoms, and its images lie 10.1 Å apart. There, at one mean-value k-point, away from Γ, VASP relaxed 95 defect structures with PBEsol, and then, with r²SCAN, each defect's best at each charge that it held. A relaxation stops, often at its first step in the second functional, once it is predicted to gain under 4 meV more in the first or 8 meV in the second, and that gain is counted. One that runs out of steps may have up to 50 meV left. The size correction (after Kumagai and Oba) uses a static permittivity of 8.8 to 9.5 by axis.", "A limit is the Fermi level at which the first of these native defects costs nothing, and says nothing of whether a dopant dissolves or is shallow.", "The remaining notes are on the crystal's structure and ground state.", "The gap of an oxide of Zn, Cd, In or tetravalent Sn in r²SCAN is often half the real one."], "caution": "Some of these results are doubtful; see the notes after them.", "structure": {"cell": {"a": 12.103, "b": 3.374, "c": 5.784, "beta": 117.89}, "sites": [["Ca", "2a", 0, 0, 0], ["Zn", "2a", 0.2402, 0, 0.8913], ["Zn", "2a", 0.5006, 0, 0.4877], ["Zn", "2a", 0.7557, 0, 0.4133], ["O", "2a", 0.0552, 0, 0.6887], ["O", "2a", 0.3087, 0, 0.2922], ["O", "2a", 0.5742, 0, 0.2545], ["O", "2a", 0.7935, 0, 0.7895]], "relaxed_in": "r²SCAN", "starting_structure": "a calculated one from the Alexandria database"}, "values": {"host_band_gap_eV": 3.02, "p_type_limit_above_valence_band_eV": 0.88, "n_type_limit_below_conduction_band_eV": -1.22, "growth_for_these_limits": "the best for each doping"}, "ground_state": {"method": "r²SCAN", "program": "our DFT code", "energy_above_hull_meV_per_atom": 100, "magnetic_order": "none"}, "notes_on_the_results": {"notes": ["Aligned by the mean electrostatic potential, HSE06's valence-band top lies 0.85 eV below r²SCAN's, and its conduction-band bottom 0.36 eV above r²SCAN's, whose gap is 1.81 eV with the supercell's settings. The chemical potentials are bounded by the crystal's competing phases, calculated in our DFT code with r²SCAN at 0 K, and by O₂ at 1000 K and 1 bar, with free energies from CODATA and the NIST-JANAF tables. Any lower form of its own formula is ignored. These energies put the crystal 100 meV per atom above its competing phases of other formulas, so it is taken as level with them, which narrows the chemical potentials' range or fixes them. No growth is in equilibrium with so unstable a crystal. Its own atoms' chemical potentials are on average 0.10 eV higher than those that are used, and one element's may be many times that, which could shift a limit either way.", "p-type limit: 0.88 eV, counted from the valence-band top into the gap. With the Fermi level there, the O vacancy (2+) costs nothing. This is with chemical potentials, counted from the elements at 0 K, of −5.34 eV for Ca, −2.17 eV for Zn and −1.10 eV for O, in equilibrium with O₂ gas at 1000 K and 1 bar, solid CaO from the Materials Project and solid ZnO from the Materials Project.", "In that growth, with the Fermi level at the valence-band top, the formation energies, in the order in which the donors would pin it, are −1.76 eV for the O vacancy (2+), −1.35 eV for interstitial Zn (2+), −1.80 eV for Ca on O (4+), −1.76 eV for Zn on O (4+), −0.51 eV for interstitial Ca (2+), −0.23 eV for Zn on O (3+, spin 1/2), 1.19 eV for Zn on O (2+), 2.20 eV for Ca on O (2+), 3.11 eV for O on Ca (2+), 3.28 eV for O on Zn (+, spin 1/2) and 3.45 eV for O on Ca (+, spin 1/2). Around the O vacancy (2+), its 4 nearest Zn (at first 2.05 Å away) move about 0.65 Å outwards.", "n-type limit: −1.22 eV, counted from the conduction-band bottom into the gap, and so inside the band. Only with the Fermi level there would the Zn vacancy (2−) cost nothing. This is with chemical potentials, counted from the elements at 0 K, of −3.16 eV for Ca, 0.00 eV for Zn and −3.27 eV for O, in equilibrium with elemental Zn, solid CaO from the Materials Project and solid ZnO from the Materials Project.", "In that growth, with the Fermi level at the conduction-band bottom, the formation energies, in the order in which the acceptors would pin it, are 2.45 eV for the Zn vacancy (2−), 2.54 eV for interstitial O (2−), 2.78 eV for the Ca vacancy (2−), 6.52 eV for O on Zn (4−), 5.54 eV for Zn on O (3−, spin 1/2), 6.66 eV for O on Zn (3−, spin 1/2), 4.88 eV for Zn on O (2−), 6.42 eV for O on Zn (2−), 3.27 eV for interstitial O (−, spin 1/2), 7.10 eV for O on Ca (2−), 3.57 eV for Zn on O (−, spin 1/2), 3.71 eV for the Ca vacancy (−, spin 1/2), 4.65 eV for the Zn vacancy (−, spin 1/2), 7.33 eV for O on Zn (−, spin 1/2) and 7.49 eV for O on Ca (−, spin 1/2). Where a defect costs more at a greater charge, by these energies it never takes that charge with the Fermi level in the gap. For O on Ca (4−) there is only a rough estimate from PBEsol, by which it would pin the Fermi level later. Around the Zn vacancy (2−), its 4 nearest O (at first 1.98 to 2.07 Å away) move by 0.3 to 0.8 Å outwards.", "HSE06 often falls short in a gap this wide. DD-RSH-CAM, a hybrid whose exact exchange follows the crystal's screening in r²SCAN, puts the band edges 4.5 eV apart, by our DFT code and without spin–orbit coupling. In oxides that is often 0.5 eV or more too wide. With its edges in place of HSE06's, the same defects would give a p-type limit of 2.08 eV and an n-type limit of −0.93 eV. In our tests on four oxides and nitrides, published n-type limits lay within about 0.2 eV of DD-RSH-CAM's, and three p-type ones between the two hybrids'.", "O on Ca (4+), O on Ca (3+) and O on Zn (2+) are left out, since each doesn't hold that charge here, and takes electrons from the valence band or from distant atoms. Ca on O (3+), Ca on O (2−), Ca on O (−) and Zn on O (4−) are left out, since each doesn't hold that charge here, and gives electrons to the conduction band or to distant atoms. Whether a defect holds a charge was tested only in PBEsol or r²SCAN, so a state that is left out might be held with the Fermi level between r²SCAN's band edge and HSE06's. The n-type limit lies beyond r²SCAN's own band edge, so such a state could pin the Fermi level sooner. A hole or an electron in a wide orbital that is made of a band's own states is taken to move with that band's edge from r²SCAN to HSE06. The formation energies above include that change, which is 0.85 eV for the Zn vacancy (−, spin 1/2), 0.71 eV for Zn on O (2−) and 0.36 eV for Zn on O (−, spin 1/2). Far inside a band, a charge state that wasn't calculated can form first. So may one that the defect doesn't hold at the band's edge. Such a limit can therefore be too hopeful, by up to about 1 eV.", "The remaining notes are on the crystal's structure and ground state.", "Learned potentials relaxed some other structures of this formula and put them higher, and DFT didn't calculate them, so one may still be lower."]}, "run_times": {"this_property": ["Our DFT code, r²SCAN single point (8 atoms, 96 k-points): 8 s on 4 vCPUs (AMD EPYC).", "Our DFT code, HSE06 single point with band energies (8 atoms, 108 k-points, bands at 1 k-point): 39 s on 16 vCPUs (AMD EPYC).", "Our DFT code, r²SCAN single point with band energies (8 atoms, 225 k-points, bands at 4 k-points): 11 s on 4 vCPUs (AMD EPYC).", "Our DFT code, r²SCAN DFPT Γ-point phonons, permittivity and Born charges with their ground state (8 atoms, 135 k-points, further k-points of its own for the field's response): 37 s on 16 vCPUs (AMD EPYC).", "pydefect, finite-size charge corrections, 122 runs: 1 to 3 s each on 4 vCPUs (Intel Xeon), summing to 4.2 min.", "Our DFT code, r²SCAN DFPT permittivity and Born charges with their ground state (8 atoms, 135 k-points, further k-points of its own for the field's response): 22 s on 16 vCPUs (AMD EPYC).", "Our DFT code, RPA@r²SCAN dielectric matrix at one q-point with its ground state (8 atoms, 6 k-points, 937 empty bands, 150 eV screening cutoff): 16 s on 16 vCPUs (AMD EPYC).", "Our DFT code, DD-RSH-CAM single point (8 atoms, 108 k-points): 52 s on 16 vCPUs (AMD EPYC).", "Our DFT code, DD-RSH-CAM's screened stand-in single point with band energies (8 atoms, 108 k-points, bands at 1 k-point): 54 s on 16 vCPUs (AMD EPYC).", "Its runs, timed or not, include those on the perfect crystal, and any on an element, but not those behind its hull of competing phases."]}}